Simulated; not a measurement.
{"formula": "Mg8Ir2Sn", "space_group": "Immm", "property": "Mössbauer parameters", "of": {"nucleus": "119Sn"}, "method": {"name": "r²SCAN", "program": "dft", "known_error": "In our tests its isomer shifts missed 27 measured ones by 0.12 mm/s on average, and its splittings were typically a quarter off, and too large for tin(II)."}, "notes": ["The parameters are for atoms at rest. Velocities are for the γ ray of 23.87 keV. The splitting has the sign of eQVzz, for the excited level's tabulated quadrupole moment Q of −132 mb (Stone, IAEA, INDC(NDS)-0833, 2021).", "The isomer shift is against CaSnO₃ or SnO₂, from the density at the nucleus by a straight line that is fitted to the measured shifts of 27 sites. How well it ranks similar crystals hasn't been tested.", "Spin–orbit coupling is left out, which can move the gradients at and beside Ir and Sn. In our tests it moved some heavy elements' by next to nothing, and Bi's in Bi₂Se₃ by over half."], "structure": {"cell": {"a": 4.422, "b": 6.945, "c": 13.638}, "sites": [["Mg", "4g", 0, 0.3065, 0], ["Mg", "4i", 0, 0, 0.1651], ["Mg", "8l", 0, 0.2175, 0.3366], ["Ir", "4j", 0.5, 0, 0.3169], ["Sn", "2b", 0, 0.5, 0.5]], "relaxed_in": "r²SCAN", "starting_structure": "a calculated one from the Alexandria database"}, "values": {"sites": {"Sn": {"isomer_shift_mm_per_s": 1.99, "quadrupole_splitting_mm_per_s": -0.7, "Vzz_1e21_V_per_m2": 7.91, "asymmetry": 0.67, "Vzz_axis": "along c"}}}, "ground_state": {"method": "r²SCAN", "program": "dft", "energy_above_hull_meV_per_atom": 48, "magnetic_order": "none"}, "notes_on_the_results": {"notes": ["By Löwdin's projections, Sn's valence shell holds 1.79 s and 4.38 p electrons, of which the p orbital along the axis of Vzz holds 1.38 electrons, and the two across it 1.50 each on average. These counts move charge from anions to cations, so they compare only between sites with like neighbours, and to about 0.03 electron. In our tests an imbalance of under 0.2 electron followed the gradient poorly. In a few test crystals an s electron was worth about +3.6 mm/s of shift, and a p electron −0.4."]}, "run_times": {"this_property": ["r²SCAN single point with electric field gradients (11 atoms, 960 k-points): 9 s on 16 vCPUs (AMD EPYC).", "r²SCAN single point with electric field gradients (11 atoms, 432 k-points): 33 s on 4 vCPUs (Intel Xeon).", "r²SCAN single point (11 atoms, 432 k-points): 22 s on 4 vCPUs (AMD EPYC).", "Together these used 6.1 vCPU-minutes."]}}